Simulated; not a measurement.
{"formula": "MgIn2Te4", "space_group": "I-4", "property": "Bader charges", "method": {"name": "r²SCAN+rVV10, with Bader's analysis of the density", "program": "our DFT code", "known_error": "In our tests on over 100 crystals, our DFT code's and VASP's mean charges of an element differed by 0.01 e in the median, and by about 0.3 e at most, in perchlorates, where our DFT code's match a calculation with all the electrons."}, "notes": ["A Bader charge is not an oxidation state: in a salt it's usually smaller, and in an alloy it also counts how the atoms share the space.", "Our own script averages the atoms' charges, and gives any maximum of the density on a bond between two like atoms of a non-metal or metalloid to those atoms.", "The values leave out spin–orbit coupling.", "The remaining notes are on the crystal's structure and ground state.", "The gap in r²SCAN+rVV10 is typically 20 to 30% too narrow, by our tests.", "With spin–orbit coupling a gap in r²SCAN+rVV10 is usually too narrow, so it needn't be nearer the real one than the gap without."], "structure": {"cell": {"a": 6.28, "c": 12.486}, "sites": [["Mg", "2a", 0, 0, 0], ["In", "2b", 0, 0, 0.5], ["In", "2c", 0, 0.5, 0.25], ["Te", "8g", 0.2273, 0.273, 0.6359]], "relaxed_in": "r²SCAN+rVV10", "starting_structure": "a calculated one from the Materials Project"}, "values": {"mean_charges_e": {"Mg": 1.59, "In": 0.82, "Te": -0.81}, "mean_basin_volumes_Å3": {"Mg": 7.7, "In": 24.5, "Te": 47.4}}, "ground_state": {"method": "r²SCAN+rVV10", "program": "our DFT code", "energy_above_hull_meV_per_atom": 0, "magnetic_order": "none"}, "run_times": {"this_property": ["Our DFT code, r²SCAN+rVV10 single point with Bader charges (7 atoms, 144 k-points): 30 s on 4 vCPUs (AMD EPYC)."]}}